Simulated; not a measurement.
{"formula": "MgSnF4", "space_group": "Cmc2_1", "property": "electric field gradients and quadrupole couplings", "method": {"name": "r²SCAN", "program": "dft", "known_error": "In our tests on 74 crystals, 83 quadrupole couplings of various elements lay typically 10% from the measured ones, and within 25% four times in five, though small ones can be far off."}, "notes": ["The gradients are for atoms at rest. Vzz is the tensor's principal value of largest size. A coupling is the size of eQVzz/h, for the isotope's tabulated quadrupole moment Q (Stone, IAEA, INDC(NDS)-0833, 2021). A site's number counts its element's sites in the structure's order.", "Spin–orbit coupling is left out, which can move the gradients at and beside Sn. In our tests it moved some heavy elements' by next to nothing, and Bi's in Bi₂Se₃ by over half.", "The remaining notes are on the crystal's structure and ground state.", "The gap of a halide in r²SCAN is typically 25 to 35% too narrow, by our tests."], "caution": "The crystal's structure or ground state is in some doubt; see the notes after the results.", "structure": {"cell": {"a": 4.115, "b": 14.284, "c": 5.696}, "sites": [["Mg", "4a", 0, 0.0886, 0], ["Sn", "4a", 0, 0.3443, 0.0614], ["F", "4a", 0, 0.0132, 0.2747], ["F", "4a", 0, 0.1759, 0.7204], ["F", "4a", 0, 0.2059, 0.1893], ["F", "4a", 0, 0.3949, 0.4348]], "relaxed_in": "r²SCAN", "starting_structure": "a calculated one from the Alexandria database"}, "values": {"sites": {"Mg": {"Vzz_1e21_V_per_m2": 1.86, "asymmetry": 0.18, "Vzz_axis": "along a", "isotope": "25Mg", "quadrupole_coupling_size_MHz": 8.97, "highest_NQR_line_MHz": 2.67}, "Sn": {"Vzz_1e21_V_per_m2": -19.2, "asymmetry": 0.12}, "F1": {"Vzz_1e21_V_per_m2": 4.89, "asymmetry": 0.04}, "F2": {"Vzz_1e21_V_per_m2": 4.83, "asymmetry": 0.8}, "F3": {"Vzz_1e21_V_per_m2": 7.43, "asymmetry": 0.49}, "F4": {"Vzz_1e21_V_per_m2": -5.85, "asymmetry": 0.44}}}, "ground_state": {"method": "r²SCAN", "program": "dft", "energy_above_hull_meV_per_atom": 34, "magnetic_order": "none"}, "notes_on_the_results": {"notes": ["The remaining notes are on the crystal's structure and ground state.", "Another structure of this formula, one from Alexandria in space group P-1, lies 6 meV per atom below the crystal."]}, "run_times": {"this_property": ["r²SCAN single point with electric field gradients (12 atoms, 216 k-points): 20 s on 4 vCPUs (AMD EPYC)."]}}